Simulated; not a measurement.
{"formula": "LaCu12Be", "space_group": "Fm-3c", "property": "electric field gradients and quadrupole couplings", "method": {"name": "r²SCAN", "program": "dft", "known_error": "In our tests on 74 crystals, 83 quadrupole couplings of various elements lay typically 10% from the measured ones, and within 25% four times in five, though small ones can be far off."}, "notes": ["The gradients are for atoms at rest. Vzz is the tensor's principal value of largest size. A coupling is the size of eQVzz/h, for the isotope's tabulated quadrupole moment Q (Stone, IAEA, INDC(NDS)-0833, 2021)."], "values": {"sites": {"La": {"Vzz_1e21_V_per_m2": 0.0}, "Cu": {"Vzz_1e21_V_per_m2": -1.55, "asymmetry": 0.25, "Vzz_axis": "at 60° to its shortest bond (to Be)", "isotope": "63Cu", "quadrupole_coupling_size_MHz": 8.23, "highest_NQR_line_MHz": 4.16}, "Be": {"Vzz_1e21_V_per_m2": 0.0}}}, "structure": {"cell": {"a": 11.388}, "sites": [["La", "8a", 0.25, 0.25, 0.25], ["Cu", "96i", 0, 0.1145, 0.177], ["Be", "8b", 0, 0, 0]], "relaxed_in": "r²SCAN", "starting_structure": "a calculated one from the Materials Project"}, "ground_state": {"method": "r²SCAN", "program": "dft", "energy_above_hull_meV_per_atom": 0, "magnetic_order": "none"}, "notes_on_the_results": {"notes": ["By Löwdin's projections, Cu's d orbitals hold 9.76 electrons, and dxy + dx²−y² − (dxz + dyz)/2 − dz² is 0.00, with z along the axis of Vzz. These counts move charge from anions to cations, so they compare only between sites with like neighbours, and to about 0.03 electron. A positive imbalance makes Vzz more positive, but uneven p orbitals, which aren't counted, often outweigh it."]}, "run_times": {"this_property": ["r²SCAN single point with electric field gradients (28 atoms, 7×7×7 k-mesh): 21 s on 16 vCPUs (Intel Xeon).", "r²SCAN single point with electric field gradients (28 atoms, 5×5×5 k-mesh): 34 s on 4 vCPUs (Intel Xeon).", "r²SCAN single point (28 atoms, 6×6×6 k-mesh): 69 s on 4 vCPUs (Intel Xeon).", "Together these used 12 vCPU-minutes."]}}